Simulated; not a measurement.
{"guest": "Sn", "face": "Ta(110)", "about": "Sn in place of Ta, from the face inwards. That bears on whether it gathers at the face of a growing film of Ta, or is buried in it.", "method": "Plane-wave PAW DFT in VASP 6.6.1, with its usual datasets at 450 eV. rev-vdW-DF2 made the structures, from the proposals of the learned potential PET-MAD. RPBE, BEEF-vdW and r²SCAN+rVV10 are single points on those, with all lengths scaled to each one's own lattice. The face is an ideal one, in a small cell with no other defect, and energies are electronic unless they say otherwise. The slab is Ta48, 11.6 Å thick with its lowest 16 atoms held, in a cell of 0.62 nm² by 25.2 Å. Its k-mesh is 3×3 for structures and 4×4 shifted for energies, which are extrapolated from a Gaussian smearing of 0.2 eV, and have a dipole correction. The slab's runs have no spin, and each state was tested for a magnet from one start in rev-vdW-DF2. Against rev-vdW-DF2's, lengths are +1.2% in RPBE, +0.7% in BEEF-vdW, +0.1% in r²SCAN+rVV10. The guest is counted from solid α-Sn, and the atom that it replaces from solid Ta.", "search": "One Ta atom was replaced in each of 3 of its planes. At each site, PET-MAD relaxed 32 starts up to 1.5 Å off the site, and DFT the lowest one or two that stayed within 2.4 Å of it and left the other atoms on theirs. Any structure in which whole planes of the film had slid was set aside, even if lower, since these values are for the unfaulted film. The guest may be lower between the atoms, on top of the face, or where a neighbour has filled the site, none of which is sought here, and nor is any barrier.", "known_errors": ["Our check against measurements, mostly quoted ones, had only lone atoms in pure metals, with no halogen and only two on a lattice site. It added the interstitials' zero-point energies. For the deepest H's energy against the enthalpy of solution in the bulk, in 14 cases (H), rev-vdW-DF2 was off by a mean 0.11 eV (24% of their mean size), and by 21% in the changes between them, which met our mark. The first figure is 42% in RPBE, 52% in BEEF-vdW and 23% in r²SCAN+rVV10. For the face's state against the deepest, beside the enthalpy of segregation, in 15 cases (C, S, Si and H), rev-vdW-DF2 was off by a mean 0.29 eV (23% of their mean size), and by 56% in the changes between them, which missed our mark. The first figure is 25% in RPBE, 25% in BEEF-vdW and 30% in r²SCAN+rVV10. Those on a lattice site were off by 0.70 eV (50%) and 0.75 eV (79%), against measurements that we had marked beforehand as weak.", "In random samples, the differences between a case's states and tops moved by a mean 0.01 eV (1% of their mean size) and at most 0.10 eV, in 174 cases, with two more k-points each way in rev-vdW-DF2. Lone atoms' formation energies then moved by a mean 0.01 eV (1% of their mean size) and at most 0.14 eV, in 171 cases. The Bader charges' grid wasn't tested.", "Our DFT code, a second code with its own datasets, differed on the energies between states and tops by a mean 0.02 eV (1% of their mean size) and at most 0.14 eV, in 122 cases, and in r²SCAN+rVV10 by a mean 0.02 eV (1% of their mean size) and at most 0.15 eV, in 122 cases. It didn't repeat the formation energies.", "On lattice sites, a larger slab moved those differences in rev-vdW-DF2 by a mean 0.11 eV (13% of their mean size) and at most 0.53 eV, in 18 cases, and the formation energies by a mean 0.09 eV (5% of their mean size) and at most 0.59 eV, in 20 cases.", "Between the atoms, a larger slab moved those differences in rev-vdW-DF2 by a mean 0.08 eV (4% of their mean size) and at most 0.37 eV, in 9 cases, and the formation energies by a mean 0.05 eV (4% of their mean size) and at most 0.20 eV, in 9 cases.", "With three times the starts, on the same potential, 1 of 119 states and 1 of 15 tops were new or over 0.05 eV lower."], "sites": [{"site_under_the_outermost_atoms_Å": 0.0, "the_guest_lies": "in the site", "formation_energy_eV": {"rev-vdW-DF2": -1.44, "RPBE": -1.35, "BEEF-vdW": -1.39, "r²SCAN+rVV10": -1.69, "range": "0.34 eV, 23% of their mean size", "signs": "agree"}, "energy_over_that_at_4.6_Å_eV": {"rev-vdW-DF2": -1.27, "RPBE": -1.28, "BEEF-vdW": -1.32, "r²SCAN+rVV10": -1.27, "range": "0.05 eV, 4% of their mean size", "signs": "agree"}, "in_rev-vdW-DF2": {"move_off_the_site_Å": 0.37, "height_over_the_clean_face's_outermost_atoms_Å": 0.37, "nearest_neighbours_Å": {"Ta": [3.0, 3.0, 3.0, 3.01, 3.12, 3.12, 3.23, 3.23, 3.5, 3.5]}, "bader_charge_e": -0.59, "largest_move_of_a_film_atom_Å": 0.12, "it_and_its_neighbours_Å": "Sn 0.00 0.00 0.37; Ta -2.80 -1.00 -0.02; Ta 0.01 2.98 -0.02; Ta -0.01 -2.98 -0.02; Ta 2.81 1.00 -0.02; Ta -1.34 0.95 -2.27; Ta 1.35 -0.95 -2.27; Ta -2.62 1.85 0.02; Ta 2.62 -1.86 0.02; Ta -1.35 -1.92 -2.22; Ta 1.36 1.92 -2.22"}}, {"site_under_the_outermost_atoms_Å": 2.2, "the_guest_lies": "in the site", "formation_energy_eV": {"rev-vdW-DF2": 0.35, "RPBE": 0.46, "BEEF-vdW": 0.46, "r²SCAN+rVV10": 0.13, "range": "0.33 eV, 94% of their mean size", "signs": "agree"}, "energy_over_that_at_4.6_Å_eV": {"rev-vdW-DF2": 0.51, "RPBE": 0.53, "BEEF-vdW": 0.52, "r²SCAN+rVV10": 0.55, "range": "0.04 eV, 8% of their mean size", "signs": "agree"}, "in_rev-vdW-DF2": {"move_off_the_site_Å": 0.04, "height_over_the_clean_face's_outermost_atoms_Å": -2.28, "nearest_neighbours_Å": {"Ta": [2.91, 2.91, 2.91, 2.91, 2.92, 2.92, 2.92, 2.92, 3.26, 3.26, 3.27, 3.27, 3.29, 3.29]}, "bader_charge_e": -0.58, "largest_move_of_a_film_atom_Å": 0.1, "it_and_its_neighbours_Å": "Sn 0.00 0.00 -2.28; Ta 0.00 -2.91 -2.21; Ta -2.74 -0.97 -2.21; Ta 2.74 0.97 -2.21; Ta 0.00 2.91 -2.21; Ta -1.40 0.99 0.08; Ta 1.40 -0.99 0.08; Ta -1.38 0.98 -4.66; Ta 1.39 -0.98 -4.66; Ta -1.34 -1.90 -4.57; Ta 1.35 1.90 -4.57; Ta -2.67 1.89 -2.24; Ta 2.67 -1.89 -2.24; Ta -1.35 -1.90 0.03; Ta 1.35 1.90 0.03"}}, {"site_under_the_outermost_atoms_Å": 4.6, "the_guest_lies": "in the site", "formation_energy_eV": {"rev-vdW-DF2": -0.17, "RPBE": -0.07, "BEEF-vdW": -0.06, "r²SCAN+rVV10": -0.42, "range": "0.36 eV, 200% of their mean size", "signs": "agree"}, "in_rev-vdW-DF2": {"move_off_the_site_Å": 0.02, "height_over_the_clean_face's_outermost_atoms_Å": -4.56, "nearest_neighbours_Å": {"Ta": [2.94, 2.94, 2.94, 2.94, 2.95, 2.95, 2.95, 2.95, 3.27, 3.27, 3.29, 3.3, 3.33, 3.33]}, "bader_charge_e": -0.68, "largest_move_of_a_film_atom_Å": 0.12, "it_and_its_neighbours_Å": "Sn 0.00 0.00 -4.56; Ta 2.77 0.97 -4.56; Ta -0.01 2.94 -4.56; Ta 0.01 -2.94 -4.56; Ta -2.77 -0.97 -4.56; Ta -1.37 0.97 -6.98; Ta 1.37 -0.97 -6.98; Ta 1.37 -0.97 -2.13; Ta -1.37 0.97 -2.13; Ta -2.67 1.89 -4.56; Ta 2.67 -1.89 -4.56; Ta 1.34 1.90 -2.23; Ta -1.35 -1.90 -2.23; Ta -1.35 -1.91 -6.92; Ta 1.35 1.91 -6.92"}}], "run_times": ["rev-vdW-DF2 single points on a crystal at several volumes in VASP, 2 runs (1 to 2 atoms): 398 to 444 s each on 16 vCPUs (AMD EPYC).", "RPBE single points on a crystal at several volumes in VASP, 2 runs (1 to 2 atoms): 25 to 39 s each on 16 vCPUs (AMD EPYC, Intel Xeon).", "BEEF-vdW single points on a crystal at several volumes in VASP, 2 runs (1 to 2 atoms): 386 to 406 s each on 16 vCPUs (AMD EPYC, Intel Xeon).", "r²SCAN+rVV10 single points on a crystal at several volumes in VASP, 2 runs (1 to 2 atoms): 97 to 303 s each on 16 vCPUs (AMD EPYC).", "a search with the learned potential PET-MAD, 4 runs (48 atoms): 24 to 60 s each on 16 vCPUs (AMD EPYC, Intel Xeon).", "rev-vdW-DF2 relaxation of a slab in VASP, with the learned potential PET-MAD choosing the steps, 5 runs (48 atoms): 450 to 838 s each on 16 vCPUs (AMD EPYC, Intel Xeon).", "rev-vdW-DF2 single point on a slab in VASP, with Bader's charges by critic2, 4 runs (48 atoms): 303 to 615 s each on 16 vCPUs (AMD EPYC, Intel Xeon).", "RPBE, BEEF-vdW and r²SCAN+rVV10 single points on a slab in VASP, 4 runs (48 atoms): 1,764 to 3,201 s each on 16 vCPUs (AMD EPYC, Intel Xeon).", "rev-vdW-DF2 test for spin in VASP, 4 runs (48 atoms): 1,099 to 1,629 s each on 16 vCPUs (AMD EPYC, Intel Xeon)."]}